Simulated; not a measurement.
{"formula": "Au4Bi3Sb", "space_group": "Pm-3m", "property": "relaxed structure and formation energy", "method": {"name": "r²SCAN+rVV10", "program": "dft"}, "notes": ["A learned potential took the relaxation's first steps, and DFT finished it. No distortion of lower symmetry was looked for, except any that an order of spins or orbitals brings, so the crystal may be unstable against one.", "The hull is built from a list of measured and predicted phases of these elements, in the same method. Most of those were relaxed by a learned potential and then loosely by DFT, which in a few left the potential's cell as it was.", "In our tests the cohesive energies of 22 transition metals missed by 0.4 eV per atom on average, and a compound carries its elements' errors in proportion.", "Without spin–orbit coupling, which lowers free atoms of Tl, Pb, Bi and Po, the cohesive energy is too high.", "The states at the Fermi level are averaged over about 0.1 eV.", "A label such as Au1 counts that element's sites, in the structure's order.", "The formation energy is relative to fcc Au, rhombohedral Bi and rhombohedral Sb.", "Our list of phases has no other structure of this formula, so none was compared."], "values": {"formation_energy_eV_per_atom": 0.03, "energy_above_hull_meV_per_atom": 44, "cohesive_energy_eV_per_atom": 3.18, "band_gap_eV": 0.0, "states_at_fermi_level_per_eV_per_atom": 0.48, "unenhanced_sommerfeld_coefficient_mJ_per_K2_per_mol_of_atoms": 1.14, "density_g_per_cm3": 13.03, "volume_Å3_per_atom": 24.48, "magnetic_order": "none", "formation_energy_with_spin_orbit_eV_per_atom": 0.069, "band_gap_with_spin_orbit_eV": 0.0, "states_at_fermi_level_with_spin_orbit_per_eV_per_atom": 0.48, "dimensions_of_bonding": 3, "is_polar": false, "nearest_neighbours_Å": {"Au–Bi": 2.9, "Au–Sb": 2.9}, "neighbours": {"Au1": "6 Bi at 2.90 Å [octahedron]", "Au2": "4 Bi at 2.90 Å and 2 Sb at 2.90 Å", "Bi": "6 Au at 2.90 Å [octahedron]", "Sb": "6 Au at 2.90 Å [octahedron]"}, "lowest_mixture_of_other_formulas": [{"formula": "AuBi", "space_group": "P6_3/mmc", "share_of_atoms": 0.5, "formation_energy_eV_per_atom": -0.004, "structure_is_from": "Alexandria"}, {"formula": "AuBiSb", "space_group": "P2_13", "share_of_atoms": 0.375, "formation_energy_eV_per_atom": -0.033, "structure_is_from": "Alexandria"}, {"formula": "Au", "share_of_atoms": 0.125}], "energy_above_that_mixture_meV_per_atom": 44}, "structure": {"cell": {"a": 5.807}, "sites": [["Au", "1a", 0, 0, 0], ["Au", "3c", 0, 0.5, 0.5], ["Bi", "3d", 0.5, 0, 0], ["Sb", "1b", 0.5, 0.5, 0.5]], "relaxed_in": "r²SCAN+rVV10", "before_relaxation": {"source": "a calculated one from the Alexandria database", "space_group": "Pm-3m", "cell": {"a": 5.895}, "sites": [["Au", "1a", 0, 0, 0], ["Au", "3c", 0, 0.5, 0.5], ["Bi", "3d", 0.5, 0, 0], ["Sb", "1b", 0.5, 0.5, 0.5]]}}, "notes_on_the_results": {"notes": ["The values with spin–orbit coupling rest on a further run, with no atom moved. All the others leave it out. In our tests on four compounds of Pb, formation energies lay 0.12 eV per atom below measured enthalpies on average without the coupling, and 0.03 below with it. The coupling's change in the states at the Fermi level is only rough, above all near a band's edge, since its tetrahedra aren't corrected for the bands' curvature.", "Spin–orbit coupling's change in the crystal's energy is from a second pair of runs, with it and without it, on a k-mesh about twice as fine as usual for those. On the usual one, the run without it missed the ground state's energy by 11 meV per atom, and on the finer one by 2. The coupling's change in the formation energy differs by 8 meV per atom between the two meshes, and no finer one was tried. Its other changes are from the first pair.", "No lower state came from starting with parallel spins."], "on_the_method": {"known_error": "On compounds with a large volume per atom in our tests, it missed measured formation enthalpies by 0.06 eV per atom and volumes by 1.7% on average. Its competing phases and elements may have used any of our builds. Put on one zero, their energies agreed within 0.13 meV per atom in nine of ten, but about one magnetic run in fifty ended in another state."}}, "run_times": {"relaxation_and_ground_state": ["The learned potential PET-MAD, first guess at the structure, which DFT may not use (8 atoms): 10 s on 4 vCPUs (AMD EPYC).", "r²SCAN+rVV10 single point, 5 runs (8 atoms): from 7 s (256 k-points, light settings) to 11 s (256 k-points, spin-polarised, light settings) on 4 vCPUs (AMD EPYC), summing to 51 s.", "r²SCAN+rVV10 relaxation (8 atoms, 256 k-points, 4 steps): 14 s on 4 vCPUs (AMD EPYC).", "r²SCAN+rVV10 single point with band energies (8 atoms, 256 k-points, bands at 55 k-points): 14 s on 4 vCPUs (AMD EPYC).", "r²SCAN+rVV10 single point with density of states (8 atoms, 5×5×5 k-mesh, 10×10×10 k-mesh for the density of states): 12 s on 4 vCPUs (AMD EPYC).", "r²SCAN+rVV10+SOC single point with density of states (8 atoms, 5×5×5 k-mesh, 10×10×10 k-mesh for the density of states): 10 s on 16 vCPUs (AMD EPYC).", "r²SCAN+rVV10 single point with density of states (8 atoms, 686 k-points): 32 s on 4 vCPUs (Intel Xeon).", "r²SCAN+rVV10+SOC single point with density of states (8 atoms, 686 k-points): 4.8 min on 4 vCPUs (Intel Xeon).", "Together these used 31 vCPU-minutes."]}}